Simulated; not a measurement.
{"formula": "Hg4BeSe5", "space_group": "I-4", "property": "point defect", "of": {"defect": "interstitial Hg"}, "method": {"name": "r²SCAN+rVV10 supercell at one k-point, searched from several starting structures in PBEsol, corrected for its size, and set against HSE06's band edges", "program": "VASP 6.6.1, with our DFT code for the band edges and the permittivity, and pydefect 0.10.1 for the correction"}, "notes": ["Charges from +2 to 0 were calculated, in a supercell of 50 atoms whose images lie 11.1 Å apart. There, at one mean-value k-point, away from Γ, VASP relaxed seven defect structures with PBEsol, and then, with r²SCAN+rVV10, the best at each charge that the defect held. A relaxation stops, often at its first step in the second functional, once it is predicted to gain under 4 meV more in the first or 8 meV in the second, and that gain is counted. One that runs out of steps may have up to 50 meV left. The size correction (after Kumagai and Oba) uses a static permittivity of 18.8 to 20.0 by axis, from our DFT code's perturbation theory with r²SCAN. That functional gives this crystal a direct gap of only 0.16 eV, so the permittivity is a rough one, from a coarse k-mesh that avoids the points of high symmetry.", "The remaining notes are on the crystal's structure and ground state.", "With spin–orbit coupling a gap in r²SCAN+rVV10 is usually too narrow, so it needn't be nearer the real one than the gap without."], "caution": "Some of these results are doubtful; see the notes after them.", "values": {"host_band_gap_eV": 0.62, "stable_charges": [2, 1, 0], "further_charges_may_be_stable": true, "transition_levels": [{"charges": "+2/+1", "above_valence_band_eV": 0.61, "below_conduction_band_eV": 0.01, "kind": "shallow donor"}, {"charges": "+1/0", "above_valence_band_eV": 0.62, "below_conduction_band_eV": 0.0, "kind": "shallow donor"}], "formation_energy_with_fermi_level_at_valence_band_top_eV": {"+2": 0.36, "+1": 0.97, "0": 1.59}, "formation_energy_with_fermi_level_in_mid_gap_eV": 0.98, "growth_for_these_energies": {"favours_the_defect": "most", "chemical_potentials_from_elements_at_0_K_eV": {"Hg": 0.0}, "in_equilibrium_with": ["the phases into which the crystal would decompose, in its place", "elemental Hg"]}, "opposite_growth": {"chemical_potentials_from_elements_at_0_K_eV": {"Hg": -0.51}, "in_equilibrium_with": ["the phases into which the crystal would decompose, in its place", "elemental Se", "solid HgSe from the Materials Project"], "adds_to_formation_energy_eV": 0.51}}, "structure": {"cell": {"a": 9.336, "c": 5.957}, "sites": [["Hg", "8g", 0.1011, 0.2874, 0.4983], ["Be", "2a", 0, 0, 0], ["Se", "2c", 0, 0.5, 0.25], ["Se", "8g", 0.0843, 0.8201, 0.789]], "relaxed_in": "r²SCAN+rVV10", "starting_structure": "a calculated one, made by putting other elements into a structure from the Materials Project or the Crystallography Open Database and relaxing it with the learned potential PET-OMat"}, "ground_state": {"method": "r²SCAN+rVV10", "program": "our DFT code", "energy_above_hull_meV_per_atom": 35, "magnetic_order": "none"}, "notes_on_the_results": {"notes": ["Aligned by the mean electrostatic potential, HSE06's valence-band top lies 0.24 eV below r²SCAN+rVV10's, and its conduction-band bottom 0.25 eV above r²SCAN+rVV10's, whose gap is 0.12 eV with the supercell's settings. Spin–orbit coupling is left out, and may narrow that gap by up to a few tenths of an eV. Unless it is said below, a deep level stays put while those edges move, so its depth changes by that edge's shift.", "The level (+2/+1) is shallow: no deeper state of its electron was found by a search that began in PBEsol, and a hydrogen-like model with a calculated band mass of 0.061 free-electron masses binds it by under 0.01 eV. The level (+1/0) is shallow: no deeper state of its electron was found by a search that began in PBEsol, and a hydrogen-like model with a calculated band mass of 0.061 free-electron masses binds it by under 0.01 eV.", "At a charge of +2, it has 4 Se at 2.66 to 2.71 Å, 2 Be at 2.98 Å and 4 Hg at 3.05 to 3.09 Å.", "At a charge of 0 it or the atoms near it can rearrange, but the best such structure that was found misses being stable by 0.30 eV where it comes nearest: it has 4 Hg at 2.84 to 2.87 Å and 6 Se at 3.07 to 3.24 Å.", "These energies put the crystal 35 meV per atom above its competing phases of other formulas, so it is taken as level with them, which narrows the chemical potentials' range or fixes them.", "No run was made at a negative charge, since the search stops where PBEsol shows no level of the defect's own for more electrons, so such a state isn't ruled out.", "Only its likeliest places were calculated, so a lower one may have been missed. With so narrow a gap in r²SCAN the bands are far from parabolic, so the band mass is rough, and so is a shallow level's depth. Only the nearest neighbours are listed, so longer bonds may be left out.", "The remaining notes are on the crystal's structure and ground state.", "In r²SCAN+rVV10, a gap as narrow as this crystal's is often half the real one, or less."], "on_the_method": {"known_error": "This sort of defect wasn't checked systematically, but donors' levels deeper than 0.1 eV were 0.4 eV from measured ones on average, and anion vacancies' 0.6 eV; formation energies were 0.5 eV off for Schottky and Frenkel pairs, nearly all in halides, and a like calculation of neutral oxygen vacancies was 0.8 eV off."}}, "run_times": {"this_property": ["Our DFT code, r²SCAN single point, 2 runs (10 atoms): 8 s (32 k-points) and 15 s (160 k-points) on 4 vCPUs (AMD EPYC).", "Our DFT code, r²SCAN single point with band energies (10 atoms, 96 k-points, bands at 91 k-points): 10 s on 16 vCPUs (AMD EPYC).", "Our DFT code, r²SCAN single point with band energies, 2 runs (10 atoms, 96 k-points, bands at 3 k-points): 10 s each on 4 vCPUs (AMD EPYC).", "Our DFT code, HSE06 single point (10 atoms, 81 k-points): 86 s on 16 vCPUs (Intel Xeon).", "Our DFT code, HSE06 single point with band energies (10 atoms, 81 k-points, bands at 3 k-points): 81 s on 16 vCPUs (AMD EPYC).", "Our DFT code, r²SCAN single point with band energies (10 atoms, 81 k-points, bands at 4 k-points): 15 s on 4 vCPUs (Intel Xeon 6975P-C).", "Our DFT code, r²SCAN DFPT permittivity and Born charges with their ground state (10 atoms, 45 k-points): 12 min on 4 vCPUs (Intel Xeon 6975P-C).", "Our DFT code, r²SCAN DFPT Γ-point phonons with their ground state (10 atoms, 45 k-points): 93 min on 4 vCPUs (AMD EPYC).", "pydefect, finite-size charge corrections, 9 runs: 2 to 3 s each on 4 vCPUs, summing to 22 s.", "Its runs, timed or not, include those on the perfect crystal, and any on an element, but not those behind its hull of competing phases."]}}